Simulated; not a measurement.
{"material": "amorphous Y₀.₈Sr₀.₂O₁.₀₂N₀.₂₅ on GaN", "family": "amorphous insulators on GaN and silicon carbide", "design": {"channel": "GaN", "host": "Y", "guest": "Sr", "share": 0.2, "nitrogen": 0.2}, "what": "one periodic stack of amorphous Y₀.₈Sr₀.₂O₁.₀₂N₀.₂₅ and GaN(0001), with two interfaces", "formula": "Ga120Sr9Y37H18N133O54", "method": "Quenched from the melt with the learned potential PET-MAD, and partly relaxed in r²SCAN with the channel's inner planes held. The barriers use this stack's line-up, HSE06 edges for the channel, and dielectric-dependent PBE0 edges for the vibrating glass. The channel is two mirrored halves, whose backs are capped with hydrogen and face each other across a gap.", "check_against_measurements": {"summary": "Barriers for holes were compared with 18 photoemission values from three groups, mostly of simple oxides on GaN. A change of insulator within one group's values was 0.63 eV off, against 1.03 eV for predicting no change, but among the metal oxides alone it was hardly better than predicting no change. Barriers for electrons failed the same check (1.6 eV off, no better than no change), and oxynitrides, the interface's own dipole and the other properties are unchecked.", "properties": {"barrier for holes": {"bar": "missed, with an error in a change of 0.63 eV, where 0.5 was allowed and predicting no change gives 1.03", "least_change_taken_as_resolved": "0.65 eV"}}, "failed": {"barrier for electrons": "an error in a change of 1.63 eV, against a bar of 0.50 and 1.60 for predicting no change"}}, "known_limit": "Against 12 measured cases on GaN and SiC, ten of this method's conduction edges were within about 0.8 eV, as often high as low. MgO's was about 3 eV too low, and that of an oxide of Al and Ti 1.5 eV too high. So a change in the barrier for electrons between insulators was no better than predicting none.", "caveats": ["By our own rule, a cell is partly crystallised if its cations' strongest Bragg peak is over half a perfect crystal's. Glassy ones have 0.15 to 0.4 of it, and some lie between.", "The hybrid's gaps of these glasses can miss those of real films by about 2 eV either way. Silica's is 9.9 eV against a measured 8.9 (Afanas'ev and Stesmans, 2000), and MgO's barriers on GaN are 2.3 eV for holes and 0.1 for electrons, against a measured 1.2 and 2.8 (Supardan and colleagues, 2019)."], "quench_ps": 13.8, "partly_crystallised": false, "strongest_bragg_peak_of_the_cations": 0.494, "barriers_ev": {"electrons": -0.087, "holes": 0.532}, "r2scan_gap_at_one_k_point_ev": 0.107, "largest_force_left_ev_angstrom": 0.187, "structure_from_learned_potential": {"lattice_angstrom": [[9.567, 5.524, 0.0], [-9.567, 5.524, 0.0], [0.0, 0.0, 48.484]], "sites_fractional": [["Ga", 0.0186, 0.5227, 0.5808], ["Ga", 0.1758, 0.8371, 0.5748], ["Ga", 0.0242, 0.9984, 0.5788], ["Ga", 0.1583, 0.3337, 0.5795], ["Ga", 0.3546, 0.6668, 0.5792], ["Ga", 0.348, 0.1948, 0.581], ["Ga", 0.5039, 0.5013, 0.5732], ["Ga", 0.6792, 0.8516, 0.5784], ["Ga", 0.4868, 0.9922, 0.5797], ["Ga", 0.6846, 0.3384, 0.5793], ["Ga", 0.8219, 0.661, 0.5799], ["Ga", 0.8375, 0.1722, 0.5791], ["N", 0.1893, 0.6771, 0.5647], ["N", 0.3328, 0.0149, 0.5657], ["N", 0.1748, 0.1758, 0.566], ["N", 0.3324, 0.4936, 0.5652], ["N", 0.5078, 0.8382, 0.565], ["N", 0.5187, 0.3429, 0.5645], ["N", 0.6659, 0.6752, 0.5652], ["N", 0.8544, 0.01, 0.5665], ["N", 0.6628, 0.1609, 0.5668], ["N", 0.8439, 0.5087, 0.5658], ["N", 0.9988, 0.8227, 0.5657], ["N", 1.0, 0.3444, 0.5659], ["Ga", 0.1687, 0.6665, 0.5246], ["Ga", 0.3344, 0.0031, 0.5249], ["Ga", 0.168, 0.1681, 0.5255], ["Ga", 0.3317, 0.4991, 0.5243], ["Ga", 0.5006, 0.8338, 0.525], ["Ga", 0.5021, 0.3327, 0.5243], ["Ga", 0.6679, 0.669, 0.5244], ["Ga", 0.8367, 0.0021, 0.5256], ["Ga", 0.6659, 0.1657, 0.5258], ["Ga", 0.835, 0.5011, 0.5256], ["Ga", 0.9988, 0.8317, 0.5247], ["Ga", 0.9997, 0.3349, 0.5256], ["N", 0.0, 0.5, 0.5119], ["N", 0.1667, 0.8333, 0.5119], ["N", 0.0, 0.0, 0.5119], ["N", 0.1667, 0.3333, 0.5119], ["N", 0.3333, 0.6667, 0.5119], ["N", 0.3333, 0.1667, 0.5119], ["N", 0.5, 0.5, 0.5119], ["N", 0.6667, 0.8333, 0.5119], ["N", 0.5, 0.0, 0.5119], ["N", 0.6667, 0.3333, 0.5119], ["N", 0.8333, 0.6667, 0.5119], ["N", 0.8333, 0.1667, 0.5119], ["Ga", 0.0, 0.5, 0.4716], ["Ga", 0.1667, 0.8333, 0.4716], ["Ga", 0.0, 0.0, 0.4716], ["Ga", 0.1667, 0.3333, 0.4716], ["Ga", 0.3333, 0.6667, 0.4716], ["Ga", 0.3333, 0.1667, 0.4716], ["Ga", 0.5, 0.5, 0.4716], ["Ga", 0.6667, 0.8333, 0.4716], ["Ga", 0.5, 0.0, 0.4716], ["Ga", 0.6667, 0.3333, 0.4716], ["Ga", 0.8333, 0.6667, 0.4716], ["Ga", 0.8333, 0.1667, 0.4716], ["N", 0.1667, 0.6667, 0.4584], ["N", 0.3333, 1.0, 0.4584], ["N", 0.1667, 0.1667, 0.4584], ["N", 0.3333, 0.5, 0.4584], ["N", 0.5, 0.8333, 0.4584], ["N", 0.5, 0.3333, 0.4584], ["N", 0.6667, 0.6667, 0.4584], ["N", 0.8333, 1.0, 0.4584], ["N", 0.6667, 0.1667, 0.4584], ["N", 0.8333, 0.5, 0.4584], ["N", 0.0, 0.8333, 0.4584], ["N", 1.0, 0.3333, 0.4584], ["Ga", 0.1667, 0.6667, 0.418], ["Ga", 0.3333, 1.0, 0.418], ["Ga", 0.1667, 0.1667, 0.418], ["Ga", 0.3333, 0.5, 0.418], ["Ga", 0.5, 0.8333, 0.418], ["Ga", 0.5, 0.3333, 0.418], ["Ga", 0.6667, 0.6667, 0.418], ["Ga", 0.8333, 1.0, 0.418], ["Ga", 0.6667, 0.1667, 0.418], ["Ga", 0.8333, 0.5, 0.418], ["Ga", 0.0, 0.8333, 0.418], ["Ga", 1.0, 0.3333, 0.418], ["N", 0.0, 0.5, 0.4048], ["N", 0.1667, 0.8333, 0.4048], ["N", 0.0, 0.0, 0.4048], ["N", 0.1667, 0.3333, 0.4048], ["N", 0.3333, 0.6667, 0.4048], ["N", 0.3333, 0.1667, 0.4048], ["N", 0.5, 0.5, 0.4048], ["N", 0.6667, 0.8333, 0.4048], ["N", 0.5, 0.0, 0.4048], ["N", 0.6667, 0.3333, 0.4048], ["N", 0.8333, 0.6667, 0.4048], ["N", 0.8333, 0.1667, 0.4048], ["Ga", 0.0, 0.5, 0.3644], ["Ga", 0.1667, 0.8333, 0.3644], ["Ga", 0.0, 0.0, 0.3644], ["Ga", 0.1667, 0.3333, 0.3644], ["Ga", 0.3333, 0.6667, 0.3644], ["Ga", 0.3333, 0.1667, 0.3644], ["Ga", 0.5, 0.5, 0.3644], ["Ga", 0.6667, 0.8333, 0.3644], ["Ga", 0.5, 0.0, 0.3644], ["Ga", 0.6667, 0.3333, 0.3644], ["Ga", 0.8333, 0.6667, 0.3644], ["Ga", 0.8333, 0.1667, 0.3644], ["N", 0.1667, 0.6667, 0.3512], ["N", 0.3333, 1.0, 0.3512], ["N", 0.1667, 0.1667, 0.3512], ["N", 0.3333, 0.5, 0.3512], ["N", 0.5, 0.8333, 0.3512], ["N", 0.5, 0.3333, 0.3512], ["N", 0.6667, 0.6667, 0.3512], ["N", 0.8333, 1.0, 0.3512], ["N", 0.6667, 0.1667, 0.3512], ["N", 0.8333, 0.5, 0.3512], ["N", 0.0, 0.8333, 0.3512], ["N", 1.0, 0.3333, 0.3512], ["H", 0.3333, 1.0, 0.3302], ["H", 0.1667, 0.1667, 0.3302], ["H", 0.3333, 0.5, 0.3302], ["H", 0.5, 0.8333, 0.3302], ["H", 0.6667, 0.6667, 0.3302], ["H", 0.6667, 0.1667, 0.3302], ["H", 0.8333, 0.5, 0.3302], ["H", 0.0, 0.8333, 0.3302], ["H", 1.0, 0.3333, 0.3302], ["Ga", 0.993, 0.4965, 0.0029], ["Ga", 0.1647, 0.8256, 0.9954], ["Ga", 0.0004, 0.0047, 0.9989], ["Ga", 0.1725, 0.3493, 0.9995], ["Ga", 0.3118, 0.6357, 0.9994], ["Ga", 0.3287, 0.1612, 0.9982], ["Ga", 0.499, 0.495, 0.0095], ["Ga", 0.6488, 0.826, 0.9988], ["Ga", 0.4974, 0.0013, 0.9991], ["Ga", 0.667, 0.3407, 0.9963], ["Ga", 0.834, 0.6702, 0.0091], ["Ga", 0.8321, 0.1653, 0.997], ["N", 0.1617, 0.6632, 0.0133], ["N", 0.3262, 0.9949, 0.012], ["N", 0.1666, 0.1734, 0.0114], ["N", 0.3372, 0.4967, 0.0178], ["N", 0.4825, 0.8224, 0.0117], ["N", 0.4968, 0.3263, 0.013], ["N", 0.664, 0.6675, 0.0135], ["N", 0.8248, 0.9932, 0.0111], ["N", 0.6683, 0.1718, 0.0111], ["N", 0.8253, 0.4994, 0.015], ["N", 0.003, 0.8374, 0.0125], ["N", 0.9964, 0.3288, 0.0134], ["Ga", 0.167, 0.6677, 0.0534], ["Ga", 0.3324, 0.9988, 0.0526], ["Ga", 0.1677, 0.1687, 0.0526], ["Ga", 0.3315, 0.4999, 0.0566], ["Ga", 0.4966, 0.8319, 0.0526], ["Ga", 0.4997, 0.329, 0.0542], ["Ga", 0.6663, 0.669, 0.0557], ["Ga", 0.8325, 0.0001, 0.0524], ["Ga", 0.6677, 0.1675, 0.0522], ["Ga", 0.8319, 0.4972, 0.0551], ["Ga", 0.0045, 0.8372, 0.054], ["Ga", 0.9992, 0.3313, 0.0535], ["N", 0.0, 0.5, 0.0668], ["N", 0.1667, 0.8333, 0.0668], ["N", 0.0, 0.0, 0.0668], ["N", 0.1667, 0.3333, 0.0668], ["N", 0.3333, 0.6667, 0.0668], ["N", 0.3333, 0.1667, 0.0668], ["N", 0.5, 0.5, 0.0668], ["N", 0.6667, 0.8333, 0.0668], ["N", 0.5, 0.0, 0.0668], ["N", 0.6667, 0.3333, 0.0668], ["N", 0.8333, 0.6667, 0.0668], ["N", 0.8333, 0.1667, 0.0668], ["Ga", 0.0, 0.5, 0.1071], ["Ga", 0.1667, 0.8333, 0.1071], ["Ga", 0.0, 0.0, 0.1071], ["Ga", 0.1667, 0.3333, 0.1071], ["Ga", 0.3333, 0.6667, 0.1071], ["Ga", 0.3333, 0.1667, 0.1071], ["Ga", 0.5, 0.5, 0.1071], ["Ga", 0.6667, 0.8333, 0.1071], ["Ga", 0.5, 0.0, 0.1071], ["Ga", 0.6667, 0.3333, 0.1071], ["Ga", 0.8333, 0.6667, 0.1071], ["Ga", 0.8333, 0.1667, 0.1071], ["N", 0.1667, 0.6667, 0.1203], ["N", 0.3333, 1.0, 0.1203], ["N", 0.1667, 0.1667, 0.1203], ["N", 0.3333, 0.5, 0.1203], ["N", 0.5, 0.8333, 0.1203], ["N", 0.5, 0.3333, 0.1203], ["N", 0.6667, 0.6667, 0.1203], ["N", 0.8333, 1.0, 0.1203], ["N", 0.6667, 0.1667, 0.1203], ["N", 0.8333, 0.5, 0.1203], ["N", 0.0, 0.8333, 0.1203], ["N", 1.0, 0.3333, 0.1203], ["Ga", 0.1667, 0.6667, 0.1607], ["Ga", 0.3333, 1.0, 0.1607], ["Ga", 0.1667, 0.1667, 0.1607], ["Ga", 0.3333, 0.5, 0.1607], ["Ga", 0.5, 0.8333, 0.1607], ["Ga", 0.5, 0.3333, 0.1607], ["Ga", 0.6667, 0.6667, 0.1607], ["Ga", 0.8333, 1.0, 0.1607], ["Ga", 0.6667, 0.1667, 0.1607], ["Ga", 0.8333, 0.5, 0.1607], ["Ga", 0.0, 0.8333, 0.1607], ["Ga", 1.0, 0.3333, 0.1607], ["N", 0.0, 0.5, 0.1739], ["N", 0.1667, 0.8333, 0.1739], ["N", 0.0, 0.0, 0.1739], ["N", 0.1667, 0.3333, 0.1739], ["N", 0.3333, 0.6667, 0.1739], ["N", 0.3333, 0.1667, 0.1739], ["N", 0.5, 0.5, 0.1739], ["N", 0.6667, 0.8333, 0.1739], ["N", 0.5, 0.0, 0.1739], ["N", 0.6667, 0.3333, 0.1739], ["N", 0.8333, 0.6667, 0.1739], ["N", 0.8333, 0.1667, 0.1739], ["Ga", 0.0, 0.5, 0.2143], ["Ga", 0.1667, 0.8333, 0.2143], ["Ga", 0.0, 0.0, 0.2143], ["Ga", 0.1667, 0.3333, 0.2143], ["Ga", 0.3333, 0.6667, 0.2143], ["Ga", 0.3333, 0.1667, 0.2143], ["Ga", 0.5, 0.5, 0.2143], ["Ga", 0.6667, 0.8333, 0.2143], ["Ga", 0.5, 0.0, 0.2143], ["Ga", 0.6667, 0.3333, 0.2143], ["Ga", 0.8333, 0.6667, 0.2143], ["Ga", 0.8333, 0.1667, 0.2143], ["N", 0.1667, 0.6667, 0.2275], ["N", 0.3333, 1.0, 0.2275], ["N", 0.1667, 0.1667, 0.2275], ["N", 0.3333, 0.5, 0.2275], ["N", 0.5, 0.8333, 0.2275], ["N", 0.5, 0.3333, 0.2275], ["N", 0.6667, 0.6667, 0.2275], ["N", 0.8333, 1.0, 0.2275], ["N", 0.6667, 0.1667, 0.2275], ["N", 0.8333, 0.5, 0.2275], ["N", 0.0, 0.8333, 0.2275], ["N", 1.0, 0.3333, 0.2275], ["H", 0.3333, 1.0, 0.2485], ["H", 0.1667, 0.1667, 0.2485], ["H", 0.3333, 0.5, 0.2485], ["H", 0.5, 0.8333, 0.2485], ["H", 0.6667, 0.6667, 0.2485], ["H", 0.6667, 0.1667, 0.2485], ["H", 0.8333, 0.5, 0.2485], ["H", 0.0, 0.8333, 0.2485], ["H", 1.0, 0.3333, 0.2485], ["O", 0.1834, 0.3071, 0.8475], ["O", 0.4528, 0.5141, 0.8952], ["Sr", 0.9943, 0.3355, 0.8156], ["Y", 0.0889, 0.306, 0.6954], ["O", 0.3298, 0.7484, 0.7212], ["Y", 0.3555, 0.0725, 0.8718], ["Y", 0.2339, 0.4636, 0.8791], ["O", 0.7779, 0.3838, 0.8248], ["O", 0.519, 0.0763, 0.8406], ["O", 0.9292, 0.9439, 0.8435], ["N", 0.1878, 0.7446, 0.7792], ["Y", 0.7848, 0.9853, 0.7003], ["O", 0.4031, 0.2295, 0.9054], ["O", 0.8288, 0.1813, 0.6173], ["O", 0.5403, 0.4308, 0.7946], ["O", 0.9404, 0.4756, 0.9669], ["N", 0.0718, 0.5913, 0.618], ["N", 0.5206, 0.1567, 0.6603], ["O", 0.0097, 0.533, 0.9104], ["Y", 0.2544, 0.5948, 0.7605], ["O", 0.2145, 0.4052, 0.7868], ["N", 0.2309, 0.4888, 0.9678], ["O", 0.3392, 0.6903, 0.8936], ["O", 0.8088, 0.1939, 0.7772], ["O", 0.0207, 0.7721, 0.7218], ["Sr", 0.9811, 0.7414, 0.6397], ["O", 0.8097, 0.5706, 0.8712], ["Y", 0.9636, 0.6735, 0.7646], ["Y", 0.8803, 0.7902, 0.8814], ["Y", 0.5713, 0.2286, 0.8091], ["Y", 0.7285, 0.5526, 0.8237], ["O", 0.0709, 0.4613, 0.7289], ["O", 0.7456, 0.9346, 0.8973], ["Sr", 0.4479, 0.0059, 0.701], ["Y", 0.8432, 0.3076, 0.7391], ["O", 0.8607, 0.8591, 0.6728], ["O", 0.2112, 0.8443, 0.6681], ["Y", 0.313, 0.4038, 0.6414], ["Y", 0.7224, 0.8428, 0.8225], ["Y", 0.6225, 0.0431, 0.6385], ["O", 0.5351, 0.5362, 0.6678], ["O", 0.2468, 0.859, 0.8435], ["Y", 0.1724, 0.7273, 0.8802], ["Y", 0.2892, 0.9703, 0.7652], ["O", 0.4046, 0.6293, 0.6171], ["Sr", 0.3545, 0.3776, 0.9388], ["Sr", 0.9723, 0.0896, 0.6364], ["O", 0.8507, 0.7652, 0.9253], ["N", 0.9126, 0.7368, 0.8046], ["Y", 0.5532, 0.7369, 0.8837], ["Y", 0.5918, 0.3675, 0.6447], ["Y", 0.0969, 0.9161, 0.8239], ["Y", 0.1167, 0.6548, 0.6997], ["Y", 0.1594, 0.9839, 0.9356], ["Y", 0.4156, 0.8642, 0.8173], ["Y", 0.3153, 0.0521, 0.6377], ["Y", 0.6518, 0.0703, 0.8746], ["Y", 0.8057, 0.9413, 0.9416], ["O", 0.2407, 0.5454, 0.6735], ["Y", 0.3234, 0.3194, 0.8152], ["N", 0.144, 0.7998, 0.956], ["Sr", 0.0108, 0.1272, 0.8767], ["O", 0.8967, 0.2101, 0.6733], ["O", 0.0091, 0.0054, 0.9607], ["O", 0.7365, 0.3629, 0.6169], ["Y", 0.9264, 0.3887, 0.6395], ["N", 0.3961, 0.2766, 0.6185], ["O", 0.568, 0.8674, 0.8488], ["O", 0.1346, 0.3159, 0.9114], ["N", 0.4119, 0.9337, 0.6165], ["Y", 0.5371, 0.1838, 0.9349], ["O", 0.9128, 0.5377, 0.6745], ["Sr", 0.2435, 0.258, 0.751], ["O", 0.8614, 0.164, 0.9586], ["O", 0.4956, 0.0305, 0.782], ["Y", 0.5705, 0.4111, 0.8827], ["O", 0.6501, 0.3771, 0.9594], ["O", 0.4761, 0.3014, 0.8458], ["O", 0.3957, 0.5221, 0.7372], ["O", 0.7609, 0.6492, 0.6173], ["O", 0.6611, 0.6754, 0.8524], ["O", 0.8067, 0.4796, 0.744], ["O", 0.2842, 0.0703, 0.7267], ["O", 0.677, 0.2769, 0.8947], ["Y", 0.5884, 0.6357, 0.7668], ["O", 0.863, 0.2119, 0.8601], ["Y", 0.6495, 0.9827, 0.7629], ["Y", 0.6542, 0.7346, 0.6427], ["N", 0.5407, 0.7827, 0.7895], ["O", 0.4489, 0.9922, 0.9008], ["O", 0.1869, 0.2083, 0.6704], ["O", 0.0901, 0.9765, 0.6147], ["N", 0.2543, 0.1023, 0.7968], ["Y", 0.9324, 0.6247, 0.9408], ["Sr", 0.3809, 0.7959, 0.9417], ["Sr", 0.7821, 0.6178, 0.7037], ["O", 0.5772, 0.8652, 0.6715], ["O", 0.6554, 0.7947, 0.7282], ["O", 0.0986, 0.5307, 0.8563], ["O", 0.6811, 0.0914, 0.7235], ["N", 0.7912, 0.7274, 0.7892], ["N", 0.1179, 0.9181, 0.8878], ["Y", 0.026, 0.3738, 0.9427], ["O", 0.1269, 0.3282, 0.6178], ["Y", 0.2837, 0.7156, 0.6376], ["O", 0.697, 0.8994, 0.6157], ["Y", 0.4519, 0.6644, 0.7017], ["Y", 0.8776, 0.414, 0.8716], ["Y", 0.0965, 0.9945, 0.7014], ["O", 0.6159, 0.8019, 0.961], ["N", 0.0065, 0.1122, 0.7205], ["O", 0.3337, 0.1618, 0.9598], ["O", 0.5085, 0.0168, 0.9615]]}, "structure_after_r2scan": {"lattice_angstrom": [[9.567, 5.524, 0.0], [-9.567, 5.524, 0.0], [0.0, 0.0, 48.484]], "sites_fractional": [["Ga", 0.0156, 0.5176, 0.5815], ["Ga", 0.1735, 0.8352, 0.5756], ["Ga", 0.0224, 0.9947, 0.5789], ["Ga", 0.1559, 0.3282, 0.5795], ["Ga", 0.352, 0.6649, 0.5797], ["Ga", 0.3457, 0.1894, 0.5816], ["Ga", 0.5019, 0.5004, 0.5732], ["Ga", 0.6781, 0.849, 0.5782], ["Ga", 0.4834, 0.987, 0.5803], ["Ga", 0.6813, 0.3359, 0.58], ["Ga", 0.8201, 0.6589, 0.5797], ["Ga", 0.8342, 0.1692, 0.5798], ["N", 0.1861, 0.6742, 0.5654], ["N", 0.3316, 0.0114, 0.5658], ["N", 0.1735, 0.1714, 0.5659], ["N", 0.3296, 0.4915, 0.5652], ["N", 0.5062, 0.8349, 0.565], ["N", 0.516, 0.3409, 0.565], ["N", 0.6647, 0.6736, 0.5648], ["N", 0.8532, 0.0085, 0.5667], ["N", 0.6602, 0.1585, 0.567], ["N", 0.8414, 0.5054, 0.5661], ["N", 0.9967, 0.8198, 0.5653], ["N", 0.9974, 0.3404, 0.5661], ["Ga", 0.1686, 0.6665, 0.5251], ["Ga", 0.3341, 0.0027, 0.5253], ["Ga", 0.168, 0.1676, 0.5256], ["Ga", 0.3311, 0.4988, 0.5246], ["Ga", 0.5004, 0.8336, 0.5251], ["Ga", 0.502, 0.3325, 0.5247], ["Ga", 0.6677, 0.6689, 0.5244], ["Ga", 0.8369, 0.0022, 0.5258], ["Ga", 0.6653, 0.1652, 0.5261], ["Ga", 0.8348, 0.5007, 0.5259], ["Ga", 0.9987, 0.8312, 0.5248], ["Ga", 0.9991, 0.3345, 0.5258], ["N", 0.0, 0.5, 0.5119], ["N", 0.1667, 0.8333, 0.5119], ["N", 0.0, 0.0, 0.5119], ["N", 0.1667, 0.3333, 0.5119], ["N", 0.3333, 0.6667, 0.5119], ["N", 0.3333, 0.1667, 0.5119], ["N", 0.5, 0.5, 0.5119], ["N", 0.6667, 0.8333, 0.5119], ["N", 0.5, 0.0, 0.5119], ["N", 0.6667, 0.3333, 0.5119], ["N", 0.8333, 0.6667, 0.5119], ["N", 0.8333, 0.1667, 0.5119], ["Ga", 0.0, 0.5, 0.4716], ["Ga", 0.1667, 0.8333, 0.4716], ["Ga", 0.0, 0.0, 0.4716], ["Ga", 0.1667, 0.3333, 0.4716], ["Ga", 0.3333, 0.6667, 0.4716], ["Ga", 0.3333, 0.1667, 0.4716], ["Ga", 0.5, 0.5, 0.4716], ["Ga", 0.6667, 0.8333, 0.4716], ["Ga", 0.5, 0.0, 0.4716], ["Ga", 0.6667, 0.3333, 0.4716], ["Ga", 0.8333, 0.6667, 0.4716], ["Ga", 0.8333, 0.1667, 0.4716], ["N", 0.1667, 0.6667, 0.4584], ["N", 0.3333, 1.0, 0.4584], ["N", 0.1667, 0.1667, 0.4584], ["N", 0.3333, 0.5, 0.4584], ["N", 0.5, 0.8333, 0.4584], ["N", 0.5, 0.3333, 0.4584], ["N", 0.6667, 0.6667, 0.4584], ["N", 0.8333, 1.0, 0.4584], ["N", 0.6667, 0.1667, 0.4584], ["N", 0.8333, 0.5, 0.4584], ["N", 0.0, 0.8333, 0.4584], ["N", 1.0, 0.3333, 0.4584], ["Ga", 0.1667, 0.6667, 0.418], ["Ga", 0.3333, 1.0, 0.418], ["Ga", 0.1667, 0.1667, 0.418], ["Ga", 0.3333, 0.5, 0.418], ["Ga", 0.5, 0.8333, 0.418], ["Ga", 0.5, 0.3333, 0.418], ["Ga", 0.6667, 0.6667, 0.418], ["Ga", 0.8333, 1.0, 0.418], ["Ga", 0.6667, 0.1667, 0.418], ["Ga", 0.8333, 0.5, 0.418], ["Ga", 0.0, 0.8333, 0.418], ["Ga", 1.0, 0.3333, 0.418], ["N", 0.0, 0.5, 0.4048], ["N", 0.1667, 0.8333, 0.4048], ["N", 0.0, 0.0, 0.4048], ["N", 0.1667, 0.3333, 0.4048], ["N", 0.3333, 0.6667, 0.4048], ["N", 0.3333, 0.1667, 0.4048], ["N", 0.5, 0.5, 0.4048], ["N", 0.6667, 0.8333, 0.4048], ["N", 0.5, 0.0, 0.4048], ["N", 0.6667, 0.3333, 0.4048], ["N", 0.8333, 0.6667, 0.4048], ["N", 0.8333, 0.1667, 0.4048], ["Ga", 0.0, 0.5, 0.3644], ["Ga", 0.1667, 0.8333, 0.3644], ["Ga", 0.0, 0.0, 0.3644], ["Ga", 0.1667, 0.3333, 0.3644], ["Ga", 0.3333, 0.6667, 0.3644], ["Ga", 0.3333, 0.1667, 0.3644], ["Ga", 0.5, 0.5, 0.3644], ["Ga", 0.6667, 0.8333, 0.3644], ["Ga", 0.5, 0.0, 0.3644], ["Ga", 0.6667, 0.3333, 0.3644], ["Ga", 0.8333, 0.6667, 0.3644], ["Ga", 0.8333, 0.1667, 0.3644], ["N", 0.1667, 0.6667, 0.3512], ["N", 0.3333, 1.0, 0.3512], ["N", 0.1667, 0.1667, 0.3512], ["N", 0.3333, 0.5, 0.3512], ["N", 0.5, 0.8333, 0.3512], ["N", 0.5, 0.3333, 0.3512], ["N", 0.6667, 0.6667, 0.3512], ["N", 0.8333, 1.0, 0.3512], ["N", 0.6667, 0.1667, 0.3512], ["N", 0.8333, 0.5, 0.3512], ["N", 0.0, 0.8333, 0.3512], ["N", 1.0, 0.3333, 0.3512], ["H", 0.3333, 1.0, 0.3302], ["H", 0.1667, 0.1667, 0.3302], ["H", 0.3333, 0.5, 0.3302], ["H", 0.5, 0.8333, 0.3302], ["H", 0.6667, 0.6667, 0.3302], ["H", 0.6667, 0.1667, 0.3302], ["H", 0.8333, 0.5, 0.3302], ["H", 0.0, 0.8333, 0.3302], ["H", 1.0, 0.3333, 0.3302], ["Ga", 0.9869, 0.4976, 0.0032], ["Ga", 0.1606, 0.8276, 0.9957], ["Ga", 0.0006, 0.0015, 0.9995], ["Ga", 0.1722, 0.3486, 0.0001], ["Ga", 0.3106, 0.6348, 0.0004], ["Ga", 0.3276, 0.16, 0.998], ["Ga", 0.5019, 0.4984, 0.0095], ["Ga", 0.6492, 0.8222, 0.9989], ["Ga", 0.4967, 0.999, 0.9988], ["Ga", 0.6667, 0.3401, 0.9966], ["Ga", 0.8303, 0.6692, 0.996], ["Ga", 0.8314, 0.165, 0.9974], ["N", 0.1604, 0.663, 0.0131], ["N", 0.3281, 0.9957, 0.0119], ["N", 0.1668, 0.1736, 0.0115], ["N", 0.3362, 0.4953, 0.018], ["N", 0.4823, 0.8213, 0.0115], ["N", 0.4949, 0.3263, 0.0126], ["N", 0.6652, 0.6687, 0.014], ["N", 0.8247, 0.9938, 0.011], ["N", 0.6661, 0.1685, 0.0111], ["N", 0.8218, 0.4988, 0.0147], ["N", 0.0027, 0.8375, 0.0128], ["N", 0.9962, 0.3302, 0.0131], ["Ga", 0.1661, 0.6679, 0.0533], ["Ga", 0.3315, 0.9981, 0.0523], ["Ga", 0.1671, 0.1678, 0.0526], ["Ga", 0.3323, 0.4998, 0.0566], ["Ga", 0.4972, 0.8317, 0.0525], ["Ga", 0.4996, 0.3294, 0.0538], ["Ga", 0.6701, 0.6697, 0.0543], ["Ga", 0.8325, 0.9995, 0.0523], ["Ga", 0.6675, 0.1679, 0.0521], ["Ga", 0.8307, 0.5, 0.0536], ["Ga", 0.001, 0.8335, 0.0525], ["Ga", 0.9989, 0.3322, 0.0533], ["N", 0.0, 0.5, 0.0668], ["N", 0.1667, 0.8333, 0.0668], ["N", 0.0, 0.0, 0.0668], ["N", 0.1667, 0.3333, 0.0668], ["N", 0.3333, 0.6667, 0.0668], ["N", 0.3333, 0.1667, 0.0668], ["N", 0.5, 0.5, 0.0668], ["N", 0.6667, 0.8333, 0.0668], ["N", 0.5, 0.0, 0.0668], ["N", 0.6667, 0.3333, 0.0668], ["N", 0.8333, 0.6667, 0.0668], ["N", 0.8333, 0.1667, 0.0668], ["Ga", 0.0, 0.5, 0.1071], ["Ga", 0.1667, 0.8333, 0.1071], ["Ga", 0.0, 0.0, 0.1071], ["Ga", 0.1667, 0.3333, 0.1071], ["Ga", 0.3333, 0.6667, 0.1071], ["Ga", 0.3333, 0.1667, 0.1071], ["Ga", 0.5, 0.5, 0.1071], ["Ga", 0.6667, 0.8333, 0.1071], ["Ga", 0.5, 0.0, 0.1071], ["Ga", 0.6667, 0.3333, 0.1071], ["Ga", 0.8333, 0.6667, 0.1071], ["Ga", 0.8333, 0.1667, 0.1071], ["N", 0.1667, 0.6667, 0.1203], ["N", 0.3333, 1.0, 0.1203], ["N", 0.1667, 0.1667, 0.1203], ["N", 0.3333, 0.5, 0.1203], ["N", 0.5, 0.8333, 0.1203], ["N", 0.5, 0.3333, 0.1203], ["N", 0.6667, 0.6667, 0.1203], ["N", 0.8333, 1.0, 0.1203], ["N", 0.6667, 0.1667, 0.1203], ["N", 0.8333, 0.5, 0.1203], ["N", 0.0, 0.8333, 0.1203], ["N", 1.0, 0.3333, 0.1203], ["Ga", 0.1667, 0.6667, 0.1607], ["Ga", 0.3333, 1.0, 0.1607], ["Ga", 0.1667, 0.1667, 0.1607], ["Ga", 0.3333, 0.5, 0.1607], ["Ga", 0.5, 0.8333, 0.1607], ["Ga", 0.5, 0.3333, 0.1607], ["Ga", 0.6667, 0.6667, 0.1607], ["Ga", 0.8333, 1.0, 0.1607], ["Ga", 0.6667, 0.1667, 0.1607], ["Ga", 0.8333, 0.5, 0.1607], ["Ga", 0.0, 0.8333, 0.1607], ["Ga", 1.0, 0.3333, 0.1607], ["N", 0.0, 0.5, 0.1739], ["N", 0.1667, 0.8333, 0.1739], ["N", 0.0, 0.0, 0.1739], ["N", 0.1667, 0.3333, 0.1739], ["N", 0.3333, 0.6667, 0.1739], ["N", 0.3333, 0.1667, 0.1739], ["N", 0.5, 0.5, 0.1739], ["N", 0.6667, 0.8333, 0.1739], ["N", 0.5, 0.0, 0.1739], ["N", 0.6667, 0.3333, 0.1739], ["N", 0.8333, 0.6667, 0.1739], ["N", 0.8333, 0.1667, 0.1739], ["Ga", 0.0, 0.5, 0.2143], ["Ga", 0.1667, 0.8333, 0.2143], ["Ga", 0.0, 0.0, 0.2143], ["Ga", 0.1667, 0.3333, 0.2143], ["Ga", 0.3333, 0.6667, 0.2143], ["Ga", 0.3333, 0.1667, 0.2143], ["Ga", 0.5, 0.5, 0.2143], ["Ga", 0.6667, 0.8333, 0.2143], ["Ga", 0.5, 0.0, 0.2143], ["Ga", 0.6667, 0.3333, 0.2143], ["Ga", 0.8333, 0.6667, 0.2143], ["Ga", 0.8333, 0.1667, 0.2143], ["N", 0.1667, 0.6667, 0.2275], ["N", 0.3333, 1.0, 0.2275], ["N", 0.1667, 0.1667, 0.2275], ["N", 0.3333, 0.5, 0.2275], ["N", 0.5, 0.8333, 0.2275], ["N", 0.5, 0.3333, 0.2275], ["N", 0.6667, 0.6667, 0.2275], ["N", 0.8333, 1.0, 0.2275], ["N", 0.6667, 0.1667, 0.2275], ["N", 0.8333, 0.5, 0.2275], ["N", 0.0, 0.8333, 0.2275], ["N", 1.0, 0.3333, 0.2275], ["H", 0.3333, 1.0, 0.2485], ["H", 0.1667, 0.1667, 0.2485], ["H", 0.3333, 0.5, 0.2485], ["H", 0.5, 0.8333, 0.2485], ["H", 0.6667, 0.6667, 0.2485], ["H", 0.6667, 0.1667, 0.2485], ["H", 0.8333, 0.5, 0.2485], ["H", 0.0, 0.8333, 0.2485], ["H", 1.0, 0.3333, 0.2485], ["O", 0.189, 0.3112, 0.848], ["O", 0.4613, 0.5199, 0.897], ["Sr", 0.0139, 0.3615, 0.8188], ["Y", 0.0706, 0.2819, 0.6965], ["O", 0.3196, 0.7269, 0.7209], ["Y", 0.3577, 0.0747, 0.8687], ["Y", 0.2416, 0.4652, 0.8804], ["O", 0.7951, 0.401, 0.8167], ["O", 0.5299, 0.0845, 0.8363], ["O", 0.9158, 0.9457, 0.8442], ["N", 0.1556, 0.7068, 0.7778], ["Y", 0.7688, 0.9543, 0.7005], ["O", 0.3938, 0.2193, 0.904], ["O", 0.8181, 0.1712, 0.6176], ["O", 0.525, 0.401, 0.7911], ["O", 0.9496, 0.4847, 0.9664], ["N", 0.0631, 0.5749, 0.6189], ["N", 0.5089, 0.1364, 0.661], ["O", 0.0178, 0.5401, 0.9106], ["Y", 0.2666, 0.5941, 0.7639], ["O", 0.2148, 0.3965, 0.7876], ["N", 0.2359, 0.4897, 0.9679], ["O", 0.3454, 0.6908, 0.8934], ["O", 0.7503, 0.1715, 0.7757], ["O", 0.0018, 0.7477, 0.7249], ["Sr", 0.9662, 0.7248, 0.6415], ["O", 0.8001, 0.5611, 0.8716], ["Y", 0.931, 0.6329, 0.7687], ["Y", 0.8793, 0.7887, 0.88], ["Y", 0.5994, 0.2236, 0.8012], ["Y", 0.7024, 0.5281, 0.8248], ["O", 0.0407, 0.4281, 0.7262], ["O", 0.7407, 0.94, 0.8976], ["Sr", 0.423, 0.9833, 0.7021], ["Y", 0.8157, 0.2823, 0.7362], ["O", 0.8643, 0.847, 0.6743], ["O", 0.1995, 0.8269, 0.6687], ["Y", 0.295, 0.3764, 0.6434], ["Y", 0.7266, 0.8303, 0.8202], ["Y", 0.613, 0.0257, 0.64], ["O", 0.5201, 0.5129, 0.6668], ["O", 0.2487, 0.8534, 0.8412], ["Y", 0.1847, 0.7358, 0.8803], ["Y", 0.248, 0.9384, 0.7673], ["O", 0.4017, 0.6234, 0.6172], ["Sr", 0.3532, 0.3729, 0.94], ["Sr", 0.9575, 0.0702, 0.6369], ["O", 0.8905, 0.8038, 0.9232], ["N", 0.8886, 0.7429, 0.8047], ["Y", 0.5576, 0.7429, 0.8831], ["Y", 0.5774, 0.3478, 0.646], ["Y", 0.0787, 0.9042, 0.8266], ["Y", 0.0962, 0.6299, 0.7041], ["Y", 0.1484, 0.9829, 0.9343], ["Y", 0.4173, 0.8633, 0.8182], ["Y", 0.3043, 0.0333, 0.6381], ["Y", 0.6546, 0.0741, 0.8727], ["Y", 0.8082, 0.9488, 0.9425], ["O", 0.2294, 0.5187, 0.6726], ["Y", 0.3201, 0.3036, 0.8158], ["N", 0.1502, 0.8102, 0.9555], ["Sr", 0.0091, 0.13, 0.8768], ["O", 0.8809, 0.188, 0.6736], ["O", 0.0142, 0.0189, 0.9611], ["O", 0.7275, 0.3575, 0.6176], ["Y", 0.9126, 0.3759, 0.641], ["N", 0.3867, 0.2567, 0.6193], ["O", 0.5772, 0.87, 0.8462], ["O", 0.1343, 0.3158, 0.9115], ["N", 0.403, 0.9176, 0.6165], ["Y", 0.5253, 0.1693, 0.9349], ["O", 0.9026, 0.5222, 0.6749], ["Sr", 0.2246, 0.2369, 0.7527], ["O", 0.8599, 0.1669, 0.9587], ["O", 0.4618, 0.0031, 0.779], ["Y", 0.5693, 0.4065, 0.8851], ["O", 0.6383, 0.3527, 0.9591], ["O", 0.4942, 0.3234, 0.8453], ["O", 0.3759, 0.4918, 0.7358], ["O", 0.7541, 0.6438, 0.6163], ["O", 0.6591, 0.6749, 0.8516], ["O", 0.7799, 0.4516, 0.7418], ["O", 0.2631, 0.044, 0.7283], ["O", 0.6744, 0.271, 0.8944], ["Y", 0.5675, 0.6003, 0.7658], ["O", 0.8676, 0.2244, 0.8601], ["Y", 0.6099, 0.9533, 0.7609], ["Y", 0.6219, 0.7079, 0.6398], ["N", 0.501, 0.7471, 0.7854], ["O", 0.4414, 0.9829, 0.8958], ["O", 0.1712, 0.1872, 0.6705], ["O", 0.083, 0.9637, 0.6145], ["N", 0.2237, 0.0814, 0.7983], ["Y", 0.937, 0.6393, 0.9427], ["Sr", 0.3753, 0.7792, 0.9434], ["Sr", 0.766, 0.6053, 0.7047], ["O", 0.5658, 0.8394, 0.67], ["O", 0.6432, 0.7521, 0.725], ["O", 0.105, 0.5347, 0.8571], ["O", 0.6591, 0.0581, 0.7215], ["N", 0.7633, 0.6906, 0.7884], ["N", 0.1174, 0.92, 0.8809], ["Y", 0.0287, 0.3775, 0.9438], ["O", 0.1202, 0.308, 0.617], ["Y", 0.2696, 0.6962, 0.6396], ["O", 0.6937, 0.8901, 0.6156], ["Y", 0.4347, 0.6344, 0.7013], ["Y", 0.8855, 0.4212, 0.8757], ["Y", 0.0762, 0.9677, 0.7026], ["O", 0.6186, 0.8025, 0.9608], ["N", 0.9878, 0.0873, 0.7211], ["O", 0.327, 0.1539, 0.9592], ["O", 0.5033, 0.0049, 0.9609]]}, "definitions": "The barrier for holes is the channel's valence edge less the insulator's, and that for electrons is the insulator's conduction edge less the channel's. By our own rule, the glass's valence edge passes over one filled level for every 20 anions, which in oxides usually puts it 0.2 to 0.7 eV under the highest, and with nitrogen can put it further. Its conduction edge passes over up to as many empty levels that are spread over fewer than ten atoms.", "run_times": ["r²SCAN and HSE06 on the channel's crystal (4 atoms): 11 s on 16 vCPUs (Intel Xeon).", "melt, quench and vibrations of the glass with PET-MAD, 6 runs (100 atoms): 846 to 2,064 s each on 4 vCPUs (AMD EPYC, Intel Xeon).", "r²SCAN relaxation of the glass in the DFT code, 6 runs (100 atoms): 187 to 1,008 s each on 16 vCPUs (Intel Xeon).", "levels of the glass in the DFT code, once with HSE06 and twice with dielectric-dependent PBE0, 6 runs (100 atoms): 358 to 815 s each on 16 vCPUs (Intel Xeon).", "melt and quench of the insulator on the channel with PET-MAD, 10 runs (281 atoms): 1,152 to 2,495 s each on 16 vCPUs (AMD EPYC, Intel Xeon).", "r²SCAN relaxation of the stack in the DFT code, 10 runs (371 atoms): 714 to 1,581 s each on 16 vCPUs (Intel Xeon)."]}